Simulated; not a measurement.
{"series": "Nb in place of the oxide's cation at the interface, for monoclinic HfO₂ between electrodes, by the electrode", "what_changes": "the electrode", "about": "These values are gathered from the members' own records, and the series may have further members that aren't given here. A pair of members is compared in the methods that have both. The methods disagree on it if two put it in opposite orders, each by more than any stated margin, and it's otherwise too close to tell if one is within that margin. Signs are counted likewise. A percentage is null where the mean size is within the margin. Agreement between methods doesn't show that they're right.", "quantities": [{"quantity": "the formation energy at the electrode's Fermi level, with atoms from their elements, in eV", "methods_and_checks": ["Plane-wave PAW DFT, with waves that fade out about a cutoff of 510 eV and end at 561, a shifted 2×2×1 k-mesh and 0.2 eV of Gaussian smearing, extrapolated to none. The meta-GGA r²SCAN relaxed all the atoms, and so did the screened hybrid HSE06 for a defect that was put over 3.5 Å into the oxide. The other values, with the meta-GGA LAK's and the GGA PBEsol's, are single points on r²SCAN's structures. Each functional's last run had a search for lower electronic states, and a free spin unless a note says otherwise. A hybrid gives the oxide the widest gap of these, and is the least suited to the metal. Against 10 measured barriers for electrons, in stacks with stoichiometric interfaces, HSE06 was 1.34 eV off on average (42% of their size), mostly too low. That failed our check, as it did no better between like cases than predicting no change. Against 8 measured barriers for electrons, in stacks with oxidised interfaces, HSE06 was 0.80 eV off on average (25% of their size), mostly too low. That failed our check, as it did no better between like cases than predicting no change. A defect's shift of the barrier had the measured sign in 9 of 9 cases in HSE06, as a median over sites, though 7 of those medians were under 0.1 eV. No formation energy or size of a shift was checked. The members also differ in their sites' own bonding. Each stack has its own density, of 6 to 11 × 10¹³ defects per cm², and no energy is corrected to a lone defect."], "members": [{"member": "Mo(110) with 5.6 more O per nm², on the oxide's (010) face, 3.2 Å from the electrode's outer plane at interface 1, in the monoclinic HfO₂, where Hf91 had seven O", "HSE06": 2.89, "LAK": 2.7, "r²SCAN": 2.88, "PBEsol": 2.72}, {"member": "Mo(110), on the oxide's (010) face, 2.4 Å from the electrode's outer plane at interface 1, where Hf84 had five O and one Mo", "note": "In r²SCAN O80 has left its site, 2.1 Å from the electrode's outer plane at interface 1, for a place 2.0 Å away and 1.4 Å from the electrode's outer plane at interface 1. So the values are of the defect together with that rearrangement.", "HSE06": 2.2, "LAK": 2.0, "r²SCAN": 2.3, "PBEsol": 2.19}, {"member": "TiN(001) with 3.7 more O per nm², on the oxide's (010) face, 2.9 Å from the electrode's outer plane at interface 1, where Hf131 had six O", "HSE06": 2.87, "LAK": 2.61, "r²SCAN": 2.71, "PBEsol": 2.39}, {"member": "TiN(001) with 7.5 more O per nm², on the oxide's (010) face, 3.0 Å from the electrode's outer plane at interface 1, where Hf130 had seven O", "HSE06": 2.31, "LAK": 2.17, "r²SCAN": 2.26, "PBEsol": 1.98}, {"member": "TiN(001), on the oxide's (010) face, 3.1 Å from the electrode's outer plane at interface 1, in the monoclinic HfO₂, where Hf136 had seven O", "note": "In r²SCAN O137 has left its site, 4.2 Å from the electrode's outer plane at interface 1, in the monoclinic HfO₂, for a place 1.7 Å away and 4.3 Å from the electrode's outer plane at interface 1, in the monoclinic HfO₂. So the values are of the defect together with that rearrangement. In r²SCAN the bonding also changed over 5 Å from the defect (Hf153–O169), which is particular to this model, and the bands' shifts include that dipole. The barrier's shift is this form's, and not the defect's in general. In r²SCAN another form, in which no atom has left its site, is 0.27 eV higher, and at this cell's density shifts it by −0.11 eV instead of +0.19. The clean oxide has filled states of its own in its gap, 0.6 eV under the Fermi level in r²SCAN. The electrode has drawn O outwards, so that the oxide's outer layers are rebuilt and have O vacancies of their own. ", "HSE06": 2.93, "LAK": 2.72, "r²SCAN": 3.04, "PBEsol": 3.07}, {"member": "Ti₃AlC(001), on the oxide's (001) face, 2.2 Å from the electrode's outer plane at interface 1, where Hf114 had six O", "note": "In PBEsol the oxide's inner atoms hold a little charge at the Fermi level, in the tails of the electrode's states or in states of their own. With a free spin HSE06 makes a false magnet of this electrode (0.12 μB on its average atom), so its values here have no spin. In LAK and r²SCAN the spins of far atoms differ from the clean stack's, which adds noise to that energy.", "HSE06": 2.38, "LAK": 2.42, "r²SCAN": 2.55, "PBEsol": 2.41}], "agreement": {"margin": 0.05, "all methods": {"on_each_member's_sign": {"agree": 6, "disagree": 0}, "on_each_pair's_order": {"agree": 11, "disagree": 1, "too_close_to_tell": 3}}, "LAK against HSE06": {"on_each_member's_sign": {"agree": 6, "disagree": 0}, "on_each_pair's_order": {"agree": 13, "disagree": 0, "too_close_to_tell": 2}, "mean_difference": -0.16, "mean_absolute_difference_as_percent_of_the_mean_size": 6.7, "mean_absolute_difference_in_changes_between_members_as_percent_of_their_mean_size": 29.3}, "r²SCAN against HSE06": {"on_each_member's_sign": {"agree": 6, "disagree": 0}, "on_each_pair's_order": {"agree": 12, "disagree": 0, "too_close_to_tell": 3}, "mean_difference": 0.0267, "mean_absolute_difference_as_percent_of_the_mean_size": 3.9, "mean_absolute_difference_in_changes_between_members_as_percent_of_their_mean_size": 38.1}, "PBEsol against HSE06": {"on_each_member's_sign": {"agree": 6, "disagree": 0}, "on_each_pair's_order": {"agree": 11, "disagree": 1, "too_close_to_tell": 3}, "mean_difference": -0.137, "mean_absolute_difference_as_percent_of_the_mean_size": 7.4, "mean_absolute_difference_in_changes_between_members_as_percent_of_their_mean_size": 73.8}}}, {"quantity": "the shift of the electron barrier at the nearer interface, scaled in proportion to 10¹⁴ defects per cm², in eV", "methods_and_checks": ["Plane-wave PAW DFT, with waves that fade out about a cutoff of 510 eV and end at 561, a shifted 2×2×1 k-mesh and 0.2 eV of Gaussian smearing, extrapolated to none. The meta-GGA r²SCAN relaxed all the atoms, and so did the screened hybrid HSE06 for a defect that was put over 3.5 Å into the oxide. The other values, with the meta-GGA LAK's and the GGA PBEsol's, are single points on r²SCAN's structures. Each functional's last run had a search for lower electronic states, and a free spin unless a note says otherwise. A hybrid gives the oxide the widest gap of these, and is the least suited to the metal. Against 10 measured barriers for electrons, in stacks with stoichiometric interfaces, HSE06 was 1.34 eV off on average (42% of their size), mostly too low. That failed our check, as it did no better between like cases than predicting no change. Against 8 measured barriers for electrons, in stacks with oxidised interfaces, HSE06 was 0.80 eV off on average (25% of their size), mostly too low. That failed our check, as it did no better between like cases than predicting no change. A defect's shift of the barrier had the measured sign in 9 of 9 cases in HSE06, as a median over sites, though 7 of those medians were under 0.1 eV. No formation energy or size of a shift was checked. The members also differ in their sites' own bonding. Each stack has its own density, of 6 to 11 × 10¹³ defects per cm², and no energy is corrected to a lone defect."], "members": [{"member": "Mo(110) with 5.6 more O per nm², on the oxide's (010) face, 3.2 Å from the electrode's outer plane at interface 1, in the monoclinic HfO₂, where Hf91 had seven O", "HSE06": -0.21, "LAK": -0.16, "r²SCAN": -0.16, "PBEsol": -0.13}, {"member": "Mo(110), on the oxide's (010) face, 2.4 Å from the electrode's outer plane at interface 1, where Hf84 had five O and one Mo", "note": "In r²SCAN O80 has left its site, 2.1 Å from the electrode's outer plane at interface 1, for a place 2.0 Å away and 1.4 Å from the electrode's outer plane at interface 1. So the values are of the defect together with that rearrangement.", "HSE06": 0.06, "LAK": 0.06, "r²SCAN": 0.05, "PBEsol": 0.05}, {"member": "TiN(001) with 3.7 more O per nm², on the oxide's (010) face, 2.9 Å from the electrode's outer plane at interface 1, where Hf131 had six O", "HSE06": -0.01, "LAK": 0.0, "r²SCAN": -0.01, "PBEsol": 0.01}, {"member": "TiN(001) with 7.5 more O per nm², on the oxide's (010) face, 3.0 Å from the electrode's outer plane at interface 1, where Hf130 had seven O", "HSE06": -0.13, "LAK": -0.11, "r²SCAN": -0.12, "PBEsol": -0.11}, {"member": "TiN(001), on the oxide's (010) face, 3.1 Å from the electrode's outer plane at interface 1, in the monoclinic HfO₂, where Hf136 had seven O", "note": "In r²SCAN O137 has left its site, 4.2 Å from the electrode's outer plane at interface 1, in the monoclinic HfO₂, for a place 1.7 Å away and 4.3 Å from the electrode's outer plane at interface 1, in the monoclinic HfO₂. So the values are of the defect together with that rearrangement. In r²SCAN the bonding also changed over 5 Å from the defect (Hf153–O169), which is particular to this model, and the bands' shifts include that dipole. The barrier's shift is this form's, and not the defect's in general. In r²SCAN another form, in which no atom has left its site, is 0.27 eV higher, and at this cell's density shifts it by −0.11 eV instead of +0.19. The clean oxide has filled states of its own in its gap, 0.6 eV under the Fermi level in r²SCAN. The electrode has drawn O outwards, so that the oxide's outer layers are rebuilt and have O vacancies of their own. ", "HSE06": 0.2, "LAK": 0.22, "r²SCAN": 0.2, "PBEsol": 0.09}, {"member": "Ti₃AlC(001), on the oxide's (001) face, 2.2 Å from the electrode's outer plane at interface 1, where Hf114 had six O", "note": "In PBEsol the oxide's inner atoms hold a little charge at the Fermi level, in the tails of the electrode's states or in states of their own. With a free spin HSE06 makes a false magnet of this electrode (0.12 μB on its average atom), so its values here have no spin. In LAK and r²SCAN the spins of far atoms differ from the clean stack's, which adds noise to that energy.", "HSE06": 0.48, "LAK": 0.46, "r²SCAN": 0.44, "PBEsol": 0.37}], "agreement": {"margin": 0.02, "all methods": {"on_each_member's_sign": {"agree": 5, "disagree": 0, "too_close_to_tell": 1}, "on_each_pair's_order": {"agree": 14, "disagree": 0, "too_close_to_tell": 1}}, "LAK against HSE06": {"on_each_member's_sign": {"agree": 5, "disagree": 0, "too_close_to_tell": 1}, "on_each_pair's_order": {"agree": 15, "disagree": 0}, "mean_difference": 0.0133, "mean_absolute_difference_as_percent_of_the_mean_size": 11.0, "mean_absolute_difference_in_changes_between_members_as_percent_of_their_mean_size": 9.3}, "r²SCAN against HSE06": {"on_each_member's_sign": {"agree": 5, "disagree": 0, "too_close_to_tell": 1}, "on_each_pair's_order": {"agree": 15, "disagree": 0}, "mean_difference": 0.00167, "mean_absolute_difference_as_percent_of_the_mean_size": 10.1, "mean_absolute_difference_in_changes_between_members_as_percent_of_their_mean_size": 11.3}, "PBEsol against HSE06": {"on_each_member's_sign": {"agree": 5, "disagree": 0, "too_close_to_tell": 1}, "on_each_pair's_order": {"agree": 14, "disagree": 0, "too_close_to_tell": 1}, "mean_difference": -0.0183, "mean_absolute_difference_as_percent_of_the_mean_size": 32.1, "mean_absolute_difference_in_changes_between_members_as_percent_of_their_mean_size": 30.4}}}]}